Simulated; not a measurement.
{"formula": "Pd5Bi3", "space_group": "Cmcm", "property": "plasma frequency and Fermi velocity", "method": {"name": "r²SCAN", "program": "The DFT code and BoltzTraP2 26.3.1", "known_error": "In our tests on 28 metals, its plasma frequencies missed the measured ones by 13% in the median and were mostly too high, most of all in the magnets Fe and FeSn, at 1.7 and 2.6 times the measured."}, "notes": ["BoltzTraP2 interpolated the bands from 6088 irreducible k-points. The sums over the Fermi surface are at 300 K, without spin–orbit coupling. The plasma frequency is Drude's, unscreened. All electrons are taken to have one mean free path λ, which isn't calculated. Correlations that make electrons heavier are left out."], "caution": "The crystal's structure or ground state is in some doubt; see the notes after the results.", "values": {"plasma_frequency_eV": 3.66, "rms_fermi_velocity_1e5_m_per_s": 4.3, "resistivity_times_mean_free_path_1e-16_ohm_m2": 17.4, "lowest_plasma_frequency_eV": 3.29, "highest_plasma_frequency_eV": 3.96, "resistivity_times_mean_free_path_along_best_axis_1e-16_ohm_m2": 14.9, "resistivity_times_mean_free_path_along_worst_axis_1e-16_ohm_m2": 19.5}, "structure": {"cell": {"a": 9.444, "b": 7.028, "c": 9.317}, "sites": [["Pd", "4c", 0, 0.0158, 0.25], ["Pd", "8f", 0, 0.2977, 0.5384], ["Pd", "8g", 0.2223, 0.7293, 0.25], ["Bi", "4c", 0, 0.4144, 0.25], ["Bi", "8e", 0.199, 0, 0]], "relaxed_in": "r²SCAN", "starting_structure": "a calculated one from the Alexandria database"}, "ground_state": {"method": "r²SCAN", "program": "dft", "energy_above_hull_meV_per_atom": 57, "magnetic_order": "none"}, "notes_on_the_results": {"notes": ["The plasma frequency is 3.96 eV along c, 3.70 along b and 3.29 along a, with a root mean square of 3.66. On their own k-mesh, these sums have 0.53 states per eV and atom at the Fermi level.", "The resistivity times λ is 14.9 × 10⁻¹⁶ Ω m² along c, 18.5 along b and 19.5 along a, with a harmonic mean of 17.4.", "The remaining notes are on the crystal's structure and ground state.", "Learned potentials relaxed some other structures of this formula and put them higher, and DFT didn't calculate them, so one may still be lower."]}, "run_times": {"this_property": ["r²SCAN single point with band energies, 23 runs (16 atoms, 144 k-points): from 13 s (bands at 52 k-points) to 2.1 min (bands at 677 k-points) on 16 vCPUs, summing to 20 min.", "BoltzTraP2, band interpolation and Boltzmann transport, 5 runs (16 atoms, 8 bands): from 5 s (52 irreducible k-points) to 31 s (2,156 irreducible k-points) on 4 vCPUs (AMD EPYC), summing to 54 s.", "BoltzTraP2, band interpolation and Boltzmann transport (16 atoms, 8 bands, 6,088 irreducible k-points): 2.8 min on 32 vCPUs (AMD EPYC).", "Together these used 7.0 vCPU-hours."]}}